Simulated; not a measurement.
{"formula": "PrPd2As2", "space_group": "I4/mmm", "property": "phonon-limited electrical resistivity", "method": {"name": "Harmonic phonons and their coupling to the electrons by linear response in r²SCAN, without spin–orbit coupling, and then the Boltzmann equation, whose result our own script scales to the converged plasma energy", "program": "our DFT code", "known_error": "In our tests it gave 0.35 to 1.6 times the measured resistivities of 37 compounds, and typically 0.85 times, but no crystal in those tests has 4f moments."}, "notes": ["The mesh of phonons stands for a supercell 12 Å wide. The electrons' smearing of 0.4 eV, with which the phonons were calculated, can hide a weak charge-density wave. For the sums over the Fermi surface, the phonons and their coupling were interpolated onto a much denser mesh.", "The resistivity that is given without an axis is the inverse of the conductivity's mean over directions, the mean free path is a mean too, and the plasma energy a root mean square.", "The 4f moments of Pr, which would scatter the carriers too, are left out.", "In our tests on 20 superconductors, λ in r²SCAN was typically 1.5 times the value inferred from experiment.", "The remaining notes are on the crystal's structure and ground state.", "A real form can lie above another if it is made at high pressure or temperature. DFT can also misrank two forms, as r²SCAN puts rutile above anatase, and hcp Co above bcc.", "Pr is calculated as trivalent, with its 4f electrons held in the core, so their moment and levels are left out. Its PAW file is pslibrary's, regenerated with an added f projector that was set by agreement with VASP."], "caution": "Some of these results are doubtful; see the notes after them.", "structure": {"cell": {"a": 4.294, "c": 10.453}, "sites": [["Pr", "2a", 0, 0, 0], ["Pd", "4d", 0, 0.5, 0.25], ["As", "4e", 0, 0, 0.3799]], "relaxed_in": "r²SCAN", "starting_structure": "a calculated one from the Materials Project"}, "values": {"resistivity_300K_microohm_cm": 33, "resistivity_by_axis_300K_microohm_cm": {"a": 41, "c": 24}, "resistivity_rise_300K_percent_per_K": 0.34, "resistivity_77K_microohm_cm": 7.0, "resistivity_of_8nm_wire_along_best_of_three_axes_300K_microohm_cm": 38, "current_weighted_mean_free_path_300K_nm": 5.5, "drude_lifetime_300K_fs": 7.3, "electronic_thermal_conductivity_by_wiedemann_franz_300K_W_per_m_K": 22, "plasma_energy_eV": 4.5, "plasma_energy_by_axis_eV": {"a": 4.1, "c": 5.1}, "root_mean_square_fermi_speed_1e6_m_per_s": 0.71, "states_of_both_spins_at_fermi_level_per_eV_per_atom": 0.3, "electron_phonon_coupling_lambda": 0.58, "transport_electron_phonon_coupling": 0.58, "phonon_energy_below_which_half_of_the_transport_coupling_lies_meV": 7.6, "phonon_energy_below_which_half_of_the_resistivity_at_77K_lies_meV": 6.7}, "ground_state": {"method": "r²SCAN", "program": "our DFT code", "energy_above_hull_meV_per_atom": 28, "magnetic_order_without_4f_moments": "none"}, "notes_on_the_results": {"notes": ["In μΩ cm, the resistivity is 1207 times the transport coupling, λ_tr, over the square of the plasma energy in eV, times 0.98 for how fully 300 K excites the phonons, and times 0.97 for the rest: the current favours the states that scatter least, and the bands change within kT of the Fermi level. The rise with temperature and the value at 77 K are by Ziman's formula, which at 77 K lay 10 to 80% above the full Boltzmann equation in our tests.", "The wire is a square one along c, the best of three directions at right angles, whose walls scatter every electron diffusely. Wires in other directions may differ: in our two tests on cubic metals, they gave up to 7% more in NiAl, and about twice as much in ReO₃.", "The mean free path isn't scaled to the converged plasma energy, and its convergence with the mesh for the Fermi surface wasn't checked. With an eighth of the points on the mesh for the Fermi surface, the resistivity comes out within 1%, and the wire's differs by under 1%. The full mesh's density of states is within 3% of the converged one. The phonons' own mesh wasn't refined. At q = (0.5, 0, 0.5) in the reciprocal axes of the cell that is given, where a distortion would double the primitive cell, the phonons are merely interpolated, so an instability there could be missed.", "The remaining notes are on the crystal's structure and ground state.", "Another structure of this formula, one built by analogy with a form of PrNi₂As₂, in space group P4/nmm, lies 19 meV per atom below the crystal."]}, "run_times": {"this_property": ["Our DFT code, r²SCAN single point, 2 runs (5 atoms): 6 s (128 k-points) and 13 s (864 k-points) on 4 vCPUs (Intel Xeon).", "Our DFT code, r²SCAN relaxation (5 atoms, 400 k-points, 5 steps): 15 s on 4 vCPUs (Intel Xeon).", "Our DFT code, r²SCAN DFPT electron–phonon coupling with its ground state, Boltzmann resistivity and Eliashberg equations (5 atoms, 432 k-points, 16-point q-mesh, 8,192-point fine k- and q-mesh): 25 min on 60 vCPUs (Intel Xeon).", "Together these used 25 vCPU-hours."]}}